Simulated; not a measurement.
{"formula": "Zr2TiPd4As4", "space_group": "Pm", "property": "band gap", "method": {"name": "HSE06, without phonons or spin–orbit coupling", "program": "dft", "known_error": "In our tests HSE06 closed several narrow gaps, of up to 0.3 eV, and an optical one of 0.75 eV. A zero can also be false where the real crystal has a lower symmetry."}, "values": {"band_gap_eV": 0.0}, "structure": {"cell": {"a": 6.513, "b": 3.885, "c": 7.672, "beta": 90.69}, "sites": [["Zr", "1a", 0, 0, 0], ["Zr", "1b", 0.0837, 0.5, 0.3805], ["Ti", "1a", 0.5043, 0, 0.8716], ["Pd", "1a", 0.3985, 0, 0.2584], ["Pd", "1a", 0.9065, 0, 0.6294], ["Pd", "1b", 0.1805, 0.5, 0.7498], ["Pd", "1b", 0.6886, 0.5, 0.1276], ["As", "1a", 0.3263, 0, 0.5758], ["As", "1a", 0.794, 0, 0.3164], ["As", "1b", 0.296, 0.5, 0.0606], ["As", "1b", 0.7615, 0.5, 0.8051]], "relaxed_in": "r²SCAN", "starting_structure": "a calculated one from the Open Quantum Materials Database"}, "ground_state": {"method": "r²SCAN", "program": "dft", "energy_above_hull_meV_per_atom": 0, "band_gap_eV": 0.0, "magnetic_order": "none"}, "notes_on_the_results": {"notes": ["The valence and conduction bands overlap, by at least 0.29 eV."]}, "run_times": {"this_property": ["HSE06 single point with band energies (11 atoms, 72 k-points, bands at 14 k-points): 4.7 min on 16 vCPUs (AMD EPYC)."]}}